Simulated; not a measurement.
{"formula": "Li2U3O7(PO4)2", "space_group": "I4_1/amd", "property": "surface energy and band edges", "of": {"face": "(1 0 3)", "termination": "O, with Li at 0.09 Å, UO3 (out of U2O5) at 1.14 Å, O at 1.49 Å, P at 1.77 Å, O at 2.29 Å, UO2 (out of U2O5) at 2.58 Å, O at 2.91 Å, OP at 3.28 Å and UO4 at 3.84 Å beneath it as cut"}, "method": {"name": "r²SCAN on a slab, with HSE06 for the band edges that are marked so", "program": "dft", "known_error": "In our tests on ten faces, ionisation energies were on average 0.4 eV off in HSE06 and 0.8 in r²SCAN, and up to 1.1 and 1.7 too low (MgO), and seven faces' affinities 0.3 and 0.4 eV off on average, and up to 0.9 and 1.2; the surface energy is untested."}, "notes": ["The band edges are the crystal's own, and leave out the face's states in the gap.", "The cut isn't flat, but goes round some atoms.", "The cut breaks 6.8 U–O (2.35 to 2.56 Å) and 1.7 Li–O (1.86 Å) bonds per nm², for the two new faces together.", "The slab is bare and stoichiometric. A learned potential (PET-OMat) chose its cut and starting positions, from which r²SCAN relaxed it, with its middle held. A reconstruction may have been missed.", "The remaining notes are on the crystal's structure and ground state.", "Where empty 5f levels set the gap, that in r²SCAN can be far narrower than a hybrid functional's, and we haven't tested it against measurement.", "With spin–orbit coupling a gap in r²SCAN is usually too narrow, so it needn't be nearer the real one than the gap without."], "caution": "Some of these results are doubtful; see the notes after them.", "values": {"surface_energy_J_per_m2": 0.64, "ionisation_energy_eV": 6.18, "electron_affinity_eV": 3.49, "ionisation_energy_hse06_eV": 6.93, "electron_affinity_hse06_eV": 2.47, "gap_at_face_eV": 0.94, "filled_surface_states_above_valence_top_eV": 0.58, "empty_surface_states_below_conduction_bottom_eV": 1.17, "tensile_surface_stress_averaged_over_directions_N_per_m": 0.3, "outer_atoms_move_out_from_slab_middle_A": {"O": 0.02}}, "structure": {"origin_choice": 2, "cell": {"a": 7.146, "c": 25.244}, "sites": [["Li", "8e", 0, 0.25, 0.0605], ["U", "4a", 0, 0.75, 0.125], ["U", "8e", 0, 0.25, 0.2913], ["P", "8e", 0, 0.25, 0.1634], ["O", "4b", 0, 0.25, 0.375], ["O", "8e", 0, 0.25, 0.8049], ["O", "16h", 0, 0.0016, 0.7116], ["O", "16h", 0, 0.0788, 0.1266], ["O", "16h", 0, 0.0823, 0.5481]], "relaxed_in": "r²SCAN", "starting_structure": "a measured one from the Crystallography Open Database", "slab": {"atoms": 132, "thickness_A": 16.3, "surface_cell": {"a": 7.15, "b": 16.94, "gamma": 102.2}}}, "ground_state": {"method": "r²SCAN", "program": "dft", "energy_above_hull_meV_per_atom": 0, "magnetic_order": "none"}, "notes_on_the_results": {"notes": ["The gap at the face isn't converged with thickness: a thinner slab's is at most 0.17 eV.", "The band edges in HSE06 rest on its gap for the crystal, of 4.46 eV. Spin–orbit coupling, which is left out, may narrow this gap, as it does those of UO₃'s forms by 0.4 to 1.0 eV (Wei et al., 2025). Without it, HSE06's gaps for four of those are 0.3 to 1.3 eV wider than the measured ones. A uranyl group also absorbs light from about 2.5 eV (Skrodzki et al., 2018, Sci. Rep. 8, 11629), by an excitation within the group, which a band gap leaves out.", "The values leave out spin–orbit coupling, which takes the crystal's gap from 2.69 to 2.34 eV, and can move both band edges.", "The remaining notes are on the crystal's structure and ground state.", "The ground state's band edges weren't searched for again with spin–orbit coupling, so its gap with that may be too wide."]}, "run_times": {"this_property": ["The learned potential PET-OMat, first guess at the structure, which DFT may not use (44 atoms): 10 s on 4 vCPUs (AMD EPYC).", "The learned potential PET-OMat, screening and relaxations of candidate slabs, 4 runs: from 4.1 min (at most 128 atoms, 1 face) to 23 min (at most 200 atoms, 9 faces) on 16 vCPUs, summing to 38 min.", "r²SCAN relaxation in a fixed cell, 6 runs (cell with vacuum): from 35 s (44 atoms, 9 k-points, 7 steps) to 6.2 min (132 atoms, 8 k-points, 10 steps) on 16 vCPUs, summing to 15 min.", "r²SCAN single point, 4 runs (44 atoms): from 43 s (18 k-points) to 1.7 min (36 k-points) on 4 vCPUs (Intel Xeon), summing to 4.6 min.", "r²SCAN single point, 7 runs: from 35 s (132 atoms, 9 k-points, cell with vacuum) to 3.0 min (132 atoms, 8 k-points, cell with vacuum) on 16 vCPUs, summing to 8.8 min.", "r²SCAN single point with band energies, 3 runs (cell with vacuum): from 40 s (88 atoms, 9 k-points, bands at 16 k-points) to 4.0 min (132 atoms, 9 k-points, bands at 15 k-points) on 16 vCPUs, summing to 6.6 min.", "r²SCAN single point with band energies, 2 runs (44 atoms, bands at 1 k-point): 37 s (16 k-points) and 41 s (25 k-points) on 4 vCPUs (Intel Xeon).", "HSE06 single point with band energies (44 atoms, 25 k-points, bands at 2 k-points): 4.8 min on 32 vCPUs (Intel Xeon).", "HSE06 single point (44 atoms, 4 k-points, cell with vacuum): 7.4 min on 16 vCPUs (Intel Xeon).", "HSE06 single point (88 atoms, 3 k-points, cell with vacuum): 40 min on 32 vCPUs (AMD EPYC).", "HSE06 single point, with its SCF unconverged (88 atoms, 3 k-points, cell with vacuum): 2.0 min on 32 vCPUs (AMD EPYC).", "Together these used 46 vCPU-hours.", "These runs were for 3 cuts of its faces together."]}}